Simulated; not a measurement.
{"formula": "C15H11NO3S", "space_group": "P-1", "property": "orbital make-up of the electronic states", "method": {"name": "r²SCAN+rVV10, with Löwdin's projections of the states", "program": "our DFT code", "known_error": "In our tests on 61 crystals, our DFT code and VASP agreed within 0.05 eV on a centre and 1 point on a share nine times in ten, but another choice of orbitals often changes a share by 10 to 60% of itself, and typically moves a centre by 0.1 eV, or by 0.3 for an early metal's d and 0.7 for a metal's p."}, "notes": ["Our DFT code projects the states on free atoms' orbitals, made orthogonal by Löwdin's method, and our own script averages over energy, so counts and shares are approximate.", "A shell's centre is the mean energy of the middle 80% of its filled states, over all its element's atoms, and its marks are the means around their 10% and 90% points. Its count includes its share of the bonds, so a formally empty shell has one too.", "Energies are from the valence-band top, and states are counted down to −12 eV. A shell may have gaps between its marks, so its centre is a mean and needn't be a level. Weight in a distant band can pull a mark far out, and the centre too.", "The shares of the highest filled and the lowest empty state are means over any states that are degenerate with them. Those within 0.3 eV can differ, since a flatter band nearby can outweigh that state.", "The rest of the states lies in shells that aren't named, such as most elements' outer s, or in no orbital, as between the atoms.", "The remaining notes are on the crystal's structure and ground state.", "In a crystal of molecules, the gap in r²SCAN+rVV10 was typically 35 to 45% narrower than by G₀W₀ in our tests."], "caution": "Some of these results are doubtful; see the notes after them.", "values": {"filled_shells": {"C 2p": {"electrons_per_atom": 2.7, "centre_eV": -4.99, "lower_mark_eV": -9.5, "upper_mark_eV": -1.2}, "H 1s": {"electrons_per_atom": 0.7, "centre_eV": -5.59, "lower_mark_eV": -9.5, "upper_mark_eV": -3.0}, "O 2p": {"electrons_per_atom": 4.4, "centre_eV": -4.03, "lower_mark_eV": -7.4, "upper_mark_eV": -1.1}, "N 2p": {"electrons_per_atom": 3.4, "centre_eV": -5.67, "lower_mark_eV": -11.0, "upper_mark_eV": -1.2}, "S 3p": {"electrons_per_atom": 3.8, "centre_eV": -2.55, "lower_mark_eV": -7.3, "upper_mark_eV": -0.5}}, "shares_within_0.3_eV_of_the_valence_band_top_percent": {"C 2p": 58, "O 2p": 23, "S 3p": 12, "H 1s": 3, "N 2p": 2, "the rest": 3}, "shares_within_0.3_eV_of_the_conduction_band_bottom_percent": {"C 2p": 70, "O 2p": 27, "the rest": 3}, "shares_of_the_highest_filled_state_percent": {"C 2p": 62, "O 2p": 22, "S 3p": 9, "H 1s": 3, "N 2p": 2, "the rest": 2}, "shares_of_the_lowest_empty_state_percent": {"C 2p": 71, "O 2p": 26, "the rest": 3}}, "structure": {"cell": {"a": 8.133, "b": 8.409, "c": 11.144, "alpha": 107.06, "beta": 92.95, "gamma": 116.02}, "sites": [["C", "2i", 0.0229, 0.202, 0.3463], ["C", "2i", 0.0708, 0.2362, 0.4772], ["C", "2i", 0.1117, 0.3199, 0.8509], ["C", "2i", 0.1238, 0.4942, 0.8605], ["C", "2i", 0.1434, 0.1789, 0.2672], ["C", "2i", 0.1986, 0.7312, 0.4818], ["C", "2i", 0.2017, 0.2992, 0.9509], ["C", "2i", 0.2272, 0.644, 0.9731], ["C", "2i", 0.2338, 0.2385, 0.5267], ["C", "2i", 0.2661, 0.8425, 0.0106], ["C", "2i", 0.3069, 0.4523, 0.0641], ["C", "2i", 0.3077, 0.1837, 0.3164], ["C", "2i", 0.3169, 0.6237, 0.0731], ["C", "2i", 0.35, 0.2111, 0.4466], ["C", "2i", 0.415, 0.8083, 0.1789], ["H", "2i", 0.0319, 0.199, 0.7639], ["H", "2i", 0.0567, 0.5114, 0.7823], ["H", "2i", 0.1055, 0.8063, 0.6948], ["H", "2i", 0.1075, 0.1552, 0.1662], ["H", "2i", 0.17, 0.6251, 0.527], ["H", "2i", 0.1921, 0.163, 0.9404], ["H", "2i", 0.2548, 0.6966, 0.3971], ["H", "2i", 0.2984, 0.8706, 0.5503], ["H", "2i", 0.2669, 0.2604, 0.6276], ["H", "2i", 0.3795, 0.4373, 0.1409], ["H", "2i", 0.4742, 0.2103, 0.4851], ["O", "2i", 0.0303, 0.7293, 0.4363], ["O", "2i", 0.2179, 0.9175, 0.9491], ["O", "2i", 0.4922, 0.1505, 0.7178], ["N", "2i", 0.3772, 0.9342, 0.1363], ["S", "2i", 0.4703, 0.1704, 0.2202]], "relaxed_in": "r²SCAN+rVV10", "starting_structure": "a measured one from the Crystallography Open Database"}, "ground_state": {"method": "r²SCAN+rVV10", "program": "our DFT code", "energy_above_hull_meV_per_atom": 243, "magnetic_order": "none"}, "notes_on_the_results": {"notes": ["What a shell has below the lowest energy that is counted, as in the 2s bands of N, O and F, is left out, so its count can be short. That limit may run through a band here, so the marks and centres of N 2p may depend on it.", "The remaining notes are on the crystal's structure and ground state.", "Its volume ends 6% smaller than in the measured structure from which it began. The calculation leaves out thermal and zero-point expansion."]}, "run_times": {"this_property": ["Our DFT code, r²SCAN+rVV10 single point with density of states (62 atoms, 48 k-points, 384-point k-mesh for the density of states): 5.4 min on 16 vCPUs (Intel Xeon)."]}}